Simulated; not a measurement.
{"formula": "C12H15N5O3", "space_group": "P-1", "property": "band gap", "method": {"name": "HSE06, without phonons or spin–orbit coupling, but for the values that name the coupling", "program": "dft", "known_error": ""}, "notes": ["HSE06's band edges were sought on its k-mesh, at points where the ground state's bands lie at or near their edges, and where its own levels pointed to a narrower gap. So a place that symmetry doesn't fix is usually taken from those bands, and is only rough.", "Coordinates of k are in the reciprocal axes of the conventional cell."], "values": {"band_gap_eV": 3.96, "gap_type": "indirect", "valence_top_at": "zone-boundary point k = (0.5, 0, 0.5)", "conduction_bottom_at": "zone-boundary point k = (0, 0.5, 0.5)", "least_direct_gap_eV": 4.02, "least_direct_gap_at": "near k = (0.22, 0.42, 0.39)", "band_gap_with_spin_orbit_eV": 3.96}, "structure": {"cell": {"a": 7.874, "b": 9.302, "c": 9.558, "alpha": 69.62, "beta": 70.52, "gamma": 81.28}, "sites": [["C", "2i", 0.0107, 0.2993, 0.4034], ["C", "2i", 0.0628, 0.6751, 0.0379], ["C", "2i", 0.1748, 0.8648, 0.1088], ["C", "2i", 0.1864, 0.9066, 0.8358], ["C", "2i", 0.2575, 0.0106, 0.0547], ["C", "2i", 0.2975, 0.0685, 0.1621], ["C", "2i", 0.3051, 0.0961, 0.8947], ["C", "2i", 0.2956, 0.5889, 0.5059], ["C", "2i", 0.3299, 0.1275, 0.6222], ["C", "2i", 0.3813, 0.2162, 0.0875], ["C", "2i", 0.4207, 0.2878, 0.9268], ["C", "2i", 0.4295, 0.2823, 0.1806], ["H", "2i", -0.0039, 0.6408, 0.1631], ["H", "2i", 0.0353, 0.3813, 0.2858], ["H", "2i", -0.0329, 0.6882, 0.974], ["H", "2i", 0.0538, 0.3436, 0.4768], ["H", "2i", 0.0821, 0.1907, 0.3978], ["H", "2i", 0.1679, 0.5893, 0.0093], ["H", "2i", 0.2055, 0.8148, 0.419], ["H", "2i", 0.2216, 0.7688, 0.598], ["H", "2i", 0.2473, 0.5435, 0.436], ["H", "2i", 0.2779, 0.0735, 0.5618], ["H", "2i", 0.2793, 0.2458, 0.6029], ["H", "2i", 0.2873, 0.5042, 0.6204], ["H", "2i", 0.4337, 0.6226, 0.4427], ["H", "2i", 0.4766, 0.124, 0.5806], ["H", "2i", 0.4855, 0.3974, 0.8725], ["O", "2i", 0.1312, 0.7778, 0.2442], ["O", "2i", 0.1497, 0.8614, 0.7437], ["O", "2i", 0.2675, 0.0016, 0.3058], ["N", "2i", 0.1428, 0.8223, 0.9927], ["N", "2i", 0.1843, 0.7269, 0.5266], ["N", "2i", 0.2704, 0.0418, 0.7898], ["N", "2i", 0.3844, 0.2313, 0.8303], ["N", "2i", 0.4699, 0.336, 0.2574]], "relaxed_in": "r²SCAN+rVV10", "starting_structure": "a measured one from the Crystallography Open Database"}, "ground_state": {"method": "r²SCAN+rVV10", "program": "dft", "energy_above_hull_meV_per_atom": 178, "band_gap_eV": 3.2, "magnetic_order": "none"}, "notes_on_the_results": {"notes": ["Spin–orbit coupling doesn't change the gap in r²SCAN on this structure, and so is taken not to change HSE06's."]}, "run_times": {"this_property": ["HSE06 single point with band energies (70 atoms, 12 k-points, bands at 7 k-points): 23 s on 32 vCPUs (AMD EPYC).", "r²SCAN single point, 2 runs (70 atoms): 7 s (18 k-points) and 20 s (72 k-points) on 16 vCPUs (AMD EPYC).", "r²SCAN single point with band energies, 2 runs (70 atoms, 18 k-points): 15 s (bands at 44 k-points) and 23 s (bands at 77 k-points) on 16 vCPUs (AMD EPYC).", "r²SCAN+SOC single point with band energies (70 atoms, 18 k-points, with a search for the band edges over many further k-points): 27 s on 16 vCPUs (AMD EPYC).", "Together these used 37 vCPU-minutes.", "Of these, the runs added for a study of the band edges with spin–orbit coupling (methods run: r²SCAN, r²SCAN+SOC) used 25 vCPU-minutes.", "A calculation may also rest on runs that weren't added for it."]}}